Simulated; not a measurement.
{"formula": "Sc4FeBi", "space_group": "C2/c", "property": "plasma frequency and Fermi velocity", "method": {"name": "r²SCAN", "program": "The DFT code and BoltzTraP2 26.3.1", "known_error": "In our tests on 28 metals, its plasma frequencies missed the measured ones by 13% in the median and were mostly too high, most of all in the magnets Fe and FeSn, at 1.7 and 2.6 times the measured."}, "notes": ["BoltzTraP2 interpolated the bands from 592 irreducible k-points. The sums over the Fermi surface are at 300 K, without spin–orbit coupling. The plasma frequency is Drude's, unscreened. All electrons are taken to have one mean free path λ, which isn't calculated. Correlations that make electrons heavier are left out.", "These are the figures of the magnetic order that is given, and can change much with that order.", "The remaining notes are on the crystal's structure and ground state.", "r²SCAN puts the magnetic metals Cr, Fe and Co too low in energy beside many of their compounds, so one that has been made can seem unstable, most of all where that element is among its competing phases.", "r²SCAN can give a metal moments that are too large, or that the real one lacks, and can choose the wrong order."], "values": {"plasma_frequency_eV": 1.49, "rms_fermi_velocity_1e5_m_per_s": 1.95, "resistivity_times_mean_free_path_1e-16_ohm_m2": 46.4, "lowest_plasma_frequency_eV": 1.2, "highest_plasma_frequency_eV": 1.87, "resistivity_times_mean_free_path_along_best_axis_1e-16_ohm_m2": 31.3, "resistivity_times_mean_free_path_along_worst_axis_1e-16_ohm_m2": 65.9, "spin_polarisation_of_current_percent": -35}, "structure": {"cell": {"a": 8.355, "b": 12.643, "c": 5.585, "beta": 112.22}, "sites": [["Sc", "8f", 0.106, 0.1666, 0.0643], ["Sc", "8f", 0.2258, 0.4268, 0.3555], ["Fe", "4e", 0, 0.9996, 0.25], ["Bi", "4e", 0, 0.6276, 0.25]], "relaxed_in": "r²SCAN", "starting_structure": "a calculated one from the Alexandria database"}, "ground_state": {"method": "r²SCAN", "program": "dft", "energy_above_hull_meV_per_atom": 62, "magnetic_order": "ferrimagnetic"}, "notes_on_the_results": {"notes": ["The plasma frequency is 1.87 eV at 17° from [10−1], 1.30 at 7° from [101] and 1.20 along b, with a root mean square of 1.49.", "The resistivity times λ is 31.3 × 10⁻¹⁶ Ω m² at 17° from [10−1], 57.0 at 7° from [101] and 65.9 along b, with a harmonic mean of 46.4.", "The mean plasma frequency is 0.85 eV for the majority spin and 1.22 eV for the minority spin, which add in squares. In these sums the two spins have 0.20 and 0.30 states per eV and atom, with root-mean-square velocities of 1.76 and 2.06 × 10⁵ m/s. With one relaxation time, the current's spin polarisation is 35%, in favour of the minority spin."]}, "run_times": {"this_property": ["r²SCAN single point with band energies, 5 runs (12 atoms, 320 k-points, spin-polarised): from 60 s (bands at 97 k-points) to 1.8 min (bands at 320 k-points) on 16 vCPUs (AMD EPYC), summing to 7.5 min.", "BoltzTraP2, band interpolation and Boltzmann transport, 3 runs (12 atoms, 17 bands): from 5 s (222 irreducible k-points) to 6 s (592 irreducible k-points) on 4 vCPUs (AMD EPYC), summing to 17 s.", "Together these used 2.0 vCPU-hours."]}}